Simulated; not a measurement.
{"formula": "ZrNi6Ga", "space_group": "P4/mmm", "property": "relaxed structure and formation energy", "method": {"name": "r²SCAN", "program": "dft", "known_error": "On magnetic metals in our tests, it missed measured formation enthalpies by 0.08 eV per atom and volumes by 2% on average. Its competing phases and elements may have used any of our builds. Put on one zero, their energies agreed within 0.13 meV per atom in nine of ten, but about one magnetic run in fifty ended in another state."}, "notes": ["A learned potential took the relaxation's first steps, and DFT finished it. No distortion of lower symmetry was looked for, except any that an order of spins or orbitals brings, so the crystal may be unstable against one.", "The hull is built from a list of measured and predicted phases of these elements, in the same method. Most of those were relaxed by a learned potential and then loosely by DFT, which in a few left the potential's cell as it was.", "In our tests the cohesive energies of 22 transition metals missed by 0.4 eV per atom on average, and a compound carries its elements' errors in proportion.", "The states at the Fermi level are averaged over about 0.1 eV.", "A label such as Ni1 counts that element's sites, in the structure's order.", "The formation energy is relative to ω-Zr (lower in r²SCAN than its usual form), ferromagnetic fcc Ni and α-Ga.", "Our list of phases has no other structure of this formula, so none was compared."], "caution": "Some of these results are doubtful; see the notes after them.", "values": {"formation_energy_eV_per_atom": -0.352, "energy_above_hull_meV_per_atom": 8, "cohesive_energy_eV_per_atom": 4.91, "band_gap_eV": 0.0, "states_at_fermi_level_per_eV_per_atom": 0.53, "unenhanced_sommerfeld_coefficient_mJ_per_K2_per_mol_of_atoms": 1.25, "density_g_per_cm3": 8.93, "volume_Å3_per_atom": 11.92, "magnetic_order": "ferromagnetic", "kind_of_order_is_decided_in_this_method": true, "net_moment_μB_per_formula_unit": 0.46, "dimensions_of_bonding": 3, "is_polar": false, "nearest_neighbours_Å": {"Ni–Ga": 2.47, "Ni–Ni": 2.47, "Zr–Ni": 2.6}, "neighbours": {"Zr": "12 Ni (4 at 2.60 and 8 at 2.63 Å) [cuboctahedron]", "Ni1": "4 Zr at 2.60 Å and 8 Ni at 2.63 Å [cuboctahedron]", "Ni2": "8 Ni at 2.47 Å and 4 Ga at 2.60 Å [cuboctahedron]", "Ni3": "8 Ni (2 at 2.47, 4 at 2.60 and 2 at 2.63 Å), 2 Ga at 2.47 Å and 2 Zr at 2.63 Å [cuboctahedron]", "Ga": "12 Ni (8 at 2.47 and 4 at 2.60 Å) [cuboctahedron]"}, "shortest_distances_of_other_pairs_Å": {"Zr–Ga": 3.54, "Zr–Zr": 3.67, "Ga–Ga": 3.67}, "lowest_mixture_of_other_formulas": [{"formula": "Ni3Ga", "space_group": "Pm-3m", "share_of_atoms": 0.5, "formation_energy_eV_per_atom": -0.278, "structure_is_from": "the Materials Project"}, {"formula": "ZrNi3", "space_group": "P6_3/mmc", "share_of_atoms": 0.5, "formation_energy_eV_per_atom": -0.441, "structure_is_from": "the Materials Project"}], "energy_above_that_mixture_meV_per_atom": 8}, "structure": {"cell": {"a": 3.673, "c": 7.071}, "sites": [["Zr", "1a", 0, 0, 0], ["Ni", "1c", 0.5, 0.5, 0], ["Ni", "1d", 0.5, 0.5, 0.5], ["Ni", "4i", 0, 0.5, 0.2654], ["Ga", "1b", 0, 0, 0.5]], "relaxed_in": "r²SCAN", "before_relaxation": {"source": "a guess, made by putting other elements into another crystal's structure, and relaxing or resizing it with learned potentials", "space_group": "P4/mmm", "cell": {"a": 3.645, "c": 7.172}, "sites": [["Zr", "1a", 0, 0, 0], ["Ni", "1c", 0.5, 0.5, 0], ["Ni", "1d", 0.5, 0.5, 0.5], ["Ni", "4i", 0, 0.5, 0.2644], ["Ga", "1b", 0, 0, 0.5]]}}, "notes_on_the_results": {"notes": ["The relaxed crystal is itself among the listed phases, one built by analogy with a form of TiNi₆Ga.", "DFT often gives a metal weak moments that the real one lacks, so this one's may not be real."]}, "run_times": {"relaxation_and_ground_state": ["The learned potential PET-OMat, first guess at the structure, which DFT may not use (8 atoms): 7 s on 4 vCPUs (Intel Xeon).", "r²SCAN single point, 10 runs: from 7 s (8 atoms, 384 k-points, light settings) to 44 s (16 atoms, 200 k-points, spin-polarised, light settings) on 4 vCPUs (AMD EPYC), summing to 3.1 min.", "r²SCAN single point, 3 runs (16 atoms, spin-polarised): from 16 s (192 k-points, light settings) to 30 s (484 k-points) on 16 vCPUs (AMD EPYC), summing to 70 s.", "r²SCAN relaxation, 2 runs (8 atoms, 384 k-points, spin-polarised, 5 steps): 10 to 12 s each on 16 vCPUs (AMD EPYC).", "r²SCAN single point with band energies (8 atoms, 968 k-points, bands at 234 k-points, spin-polarised): 21 s on 16 vCPUs (AMD EPYC).", "Together these used 43 vCPU-minutes."]}}